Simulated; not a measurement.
{"formula": "La3Pt2CuIn3", "space_group": "P-62m", "property": "electron–phonon coupling and superconductivity", "method": {"name": "Harmonic phonons and their coupling to the electrons by linear response in r²SCAN, without spin–orbit coupling, and then the isotropic Eliashberg equations, with an assumed μ* of 0.13, the conventional value (arXiv:cond-mat/9604124), which we take at the phonons' root mean square energy", "program": "dft", "known_error": "In our tests on 39 superconductors it gave 0.3 to 5.5 times the measured transition temperature, and typically 1.3 times, on 20 its λ was typically 1.5 times the value inferred from experiment, and a few metals that hardly superconduct, or don't, got transitions of up to 12 K."}, "notes": ["The mesh of phonons stands for a supercell 12 Å wide. The electrons' smearing of 0.4 eV, with which the phonons were calculated, can hide a weak charge-density wave. For the sums over the Fermi surface, the phonons and their coupling were interpolated onto a much denser mesh.", "Spin–orbit coupling is left out, which may matter with Pt.", "A transition temperature of zero means that none was found down to 0.1 K.", "Our own script gets the gap at 0 K, which is Δ and not 2Δ, from the isotropic transition by Mitrović's fit, the coherence length from that gap, and the penetration depth from λ and the plasma energy, as means over directions for a crystal without defects."], "caution": "Some of these results are doubtful; see the notes after them.", "values": {"electron_phonon_coupling_lambda": 0.4, "lambda_by_the_element_that_moves": {"La": 0.13, "Pt": 0.11, "Cu": 0.04, "In": 0.13}, "three_lowest_branches_share_of_lambda_percent": 18, "most_strongly_coupled_share_of_the_zone_that_gives_half_of_lambda_percent": 42, "superconducting_temperature_K": 0.2, "superconducting_temperature_at_other_mu_star_K": {"0.10": 0.46, "0.16": 0}, "superconducting_temperature_anisotropic_K": 0.21, "superconducting_temperature_by_mcmillans_formula_K": 0.23, "superconducting_temperature_by_allen_and_dynes_formula_K": 0.23, "superconducting_gap_meV": 0.03, "london_penetration_depth_nm": 67, "coherence_length_nm": 2300, "sommerfeld_coefficient_with_phonon_enhancement_mJ_per_K2_per_mol_of_formula_units": 15, "states_of_both_spins_at_fermi_level_per_eV_per_atom": 0.52, "plasma_energy_eV": 3.5, "root_mean_square_fermi_speed_1e6_m_per_s": 0.46, "coupling_weighted_logarithmic_mean_phonon_energy_meV": 10, "coupling_weighted_root_mean_square_phonon_energy_meV": 12, "lambda_times_mean_square_phonon_energy_meV2": 54, "phonon_energy_below_which_half_of_lambda_lies_meV": 10, "highest_phonon_energy_meV": 22}, "structure": {"cell": {"a": 7.811, "c": 4.057}, "sites": [["La", "3f", 0.4192, 0, 0], ["Pt", "2d", "1/3", "2/3", 0.5], ["Cu", "1a", 0, 0, 0], ["In", "3g", 0.7595, 0, 0.5]], "relaxed_in": "r²SCAN", "starting_structure": "a calculated one from the Open Quantum Materials Database"}, "ground_state": {"method": "r²SCAN", "program": "dft", "energy_above_hull_meV_per_atom": 0, "magnetic_order": "none"}, "notes_on_the_results": {"notes": ["The values aren't for the structure given, but for the one to which it relaxes again in r²SCAN, where its volume is 0.2% smaller and its cell's proportions change by 2%.", "The anisotropic transition temperature is from equations that let the gap vary over the Fermi surface, and follow the density of states away from the Fermi level. At a quarter of that temperature, the middle 90% of the states at the Fermi level have gaps of 0.025 to 0.040 meV, a spread of 47% of their mean. With a transition under 1 K, that spread is unsure, and isn't among the values.", "With an eighth of the points on the mesh for the Fermi surface, λ comes out within 1%, and the transition within 0.1 K. The full mesh's density of states is within 3% of the converged one. The phonons' own mesh wasn't refined. At q = (0, 0, 0.5) and q = (0.5, 0, 0.5) in the reciprocal axes of the cell that is given, where a distortion would double the primitive cell, the phonons are merely interpolated, so an instability there could be missed."]}, "run_times": {"this_property": ["r²SCAN single point, 2 runs (9 atoms): 13 s (54 k-points) and 37 s (588 k-points) on 4 vCPUs (Intel Xeon).", "r²SCAN relaxation (9 atoms, 225 k-points, 6 steps): 53 s on 4 vCPUs (Intel Xeon).", "r²SCAN DFPT electron–phonon coupling with its ground state, Boltzmann resistivity and Eliashberg equations (9 atoms, 324 k-points, 12-point q-mesh, 6,144-point fine k- and q-mesh): 11 min on 60 vCPUs (Intel Xeon).", "Together these used 11 vCPU-hours."]}}